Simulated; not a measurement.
{"formula": "K2InVBr6", "space_group": "P-1", "property": "altermagnetism and spin splitting", "method": {"name": "r²SCAN+U+rVV10 (U = 1 eV on V)", "program": "dft", "known_error": "Its classing of a given order agreed with a second analysis for all 137 antiferromagnets in our tests, so it is as sure as the calculated order and structure."}, "notes": ["These values belong to the calculated collinear order, which may well not be the real one, and another order would have others.", "The remaining notes are on the crystal's structure and ground state.", "In our tests on five chlorides and bromides, the gap in r²SCAN with a U was up to 1.5 eV too narrow.", "r²SCAN+U+rVV10 can choose the wrong magnetic order, or give one to a crystal that really has none.", "With a U, an order of the d orbitals can distort a crystal far more than it really does."], "caution": "The crystal's structure or ground state is in some doubt; see the notes after the results.", "structure": {"cell": {"a": 7.178, "b": 7.531, "c": 7.838, "alpha": 93.64, "beta": 116.57, "gamma": 116.34}, "sites": [["K", "2i", 0.465, 0.2216, 0.7254], ["In", "1a", 0, 0, 0], ["V", "1g", 0, 0.5, 0.5], ["Br", "2i", 0.0602, 0.7898, 0.3288], ["Br", "2i", 0.1668, 0.3645, 0.339], ["Br", "2i", 0.4347, 0.7505, 0.8118]], "relaxed_in": "r²SCAN+U+rVV10 (U = 1 eV on V)", "starting_structure": "a calculated one from the Alexandria database"}, "values": {"is_altermagnet": false, "largest_spin_moment_within_a_sphere_μB": 1.96}, "ground_state": {"method": "r²SCAN+U+rVV10", "program": "dft", "energy_above_hull_meV_per_atom": 122, "magnetic_order": "antiferromagnetic"}, "notes_on_the_results": {"notes": ["In the calculated order, spins are parallel out to 7.76 Å, and opposed in all of the V–V pairs at 7.84 Å and in all at 7.91 Å. The real crystal's pattern can be another.", "It isn't an altermagnet, since a translation takes one spin's atoms to the other's, which makes the two spins' bands the same at every k-point. None of the orders that were searched is one.", "The remaining notes are on the crystal's structure and ground state.", "The crystal's relaxation began in space group R3 with 10 atoms in the primitive cell, and didn't keep that symmetry."]}}